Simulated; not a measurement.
{"film": "Mo", "face": "Mo(321)", "precursor": "MoOCl4", "co_reactants": ["NH3"], "about": "A calculated cycle of thermal atomic layer deposition (ALD), in growth on one face of the film itself, so it says nothing of nucleation on another material. Its values are calculated, and use a measurement only where they say so. The precursor and the process may never have been tried, and volatility wasn't calculated. * marks an adsorbed species, (g) a gas and (s) a solid. Formulas show which atoms are joined, and no multiple bonds.", "caveat": "In rev-vdW-DF2's tests of this slab with Cl, CO and an adatom, a finer k-mesh than the energies' moved an energy of adsorption by up to 0.02 eV (0.9%), a wider cell (where the site was the same) by 0.010 eV (0.5%), and more held layers by 0.007 eV (0.4%), where the percentages are of those energies' mean size.", "series": ["Thermal ALD on Mo(321) with NH3, in which the metal's precursor changes", "Thermal ALD on Mo(321) from MoOCl4, in which the co-reactant changes", "Thermal ALD from MoOCl4 and NH3, in which the film or its face changes"], "conditions": "MoOCl4 at 10 Pa for 2 s, then NH3 at 100 Pa for 10 s, each followed by 5 s in vacuum.", "method": {"slab": "The slab was cut from the crystal at rev-vdW-DF2's lattice (a = 3.149 Å), and is 8.2 Å thick, with its lowest 45% of atoms held. It has narrow (110) terraces, between close-packed steps.", "dft": "Plane-wave PAW DFT in our DFT code. Each adsorbed fragment and each step was calculated alone on a slab about 11 to 14 Å wide. Learned potentials proposed poses and paths, and rev-vdW-DF2 gave the structures and the adsorbates' harmonic vibrations. r²SCAN+rVV10, optB88-vdW and RPBE are single points on those. optB88-vdW is close kin to rev-vdW-DF2, so their agreement shows little. RPBE has no dispersion, and can leave a molecule unbound on those structures, which acts as a false barrier to its landing, so its kinetics means little for bulky precursors.", "network": "The steps were listed by rule: the loss of each ligand, the scissions of small fragments, chosen transfers of H and of ligands, and the ways to volatile products. A step outside that list may be faster. A metal complex or silane that any of our cycles doses is taken only in the pose in which it lands, even where a step makes it on the face. Some have a form that is lower by 0.2 to about 2 eV, so such a step can be far too slow.", "rates": "Harmonic transition-state theory, on the adsorbates' own modes less a saddle's lowest, with those under 50 cm⁻¹ raised to that, and ideal gases with their full entropy. There's no tunnelling, and equivalent paths count once. Diffusion and a molecule's landing in its adsorbed state are assumed to have no barrier. An atom joins or leaves a solid, with no barrier, as a bare adatom. On a flat face a lone one usually lies well above the solid, so the last ligand may leave more easily at a real step or island. A metal atom can also do so with one of the face's O, as at a kink, and in a further run with one halogen. Either can give etching, which may or may not be real. Where DFT's layers of a compound film's own elements, or of Al or Zn, gather into islands, atoms also pass straight between those and the solids, which can speed etching as well as growth, though a step's values are a lone adatom's. Other atoms first have to leave theirs.", "simulation": "Our own mean-field rate equations, with 15 sites a nm² and nothing fitted to measurements, ran from the clean face for up to 100 cycles. Residues can go on building up for thousands, so even a growth that isn't marked as still changing may later fall, or stop. By-products never return, one with a metal, Si or B but no C or H leaves no faster than its vapour pressure in that functional allows (where it isn't also a reactant, and the calculated solids and 100 Pa of O2 can make it up; RPBE's is often many powers of ten above the others', and can give false etching), and the face keeps its structure. In a cycle, residues stay on top and block the face, and a solid that their chemical potentials favour is only noted. The precursor was also run by itself, on the steps that all its cycles on this face share, and once more with its metal's carbides, nitrides, oxides and phosphides free to grow and one atomic layer of the film within reach. Any carbon of its own can also become graphite, with no barrier, in a third such run, and in no other. In those three its own O, and its N except on a nitride, are crowded as its other fragments are. No other solid has a surface of its own, so the model can miss the growth of an oxide that ends a real window. The cycles ended sooner only where they repeated exactly, or were very slow to integrate. Any others are marked as still changing if their deposit varied by over 5% plus 0.005 atoms a nm² in the last 30, unless they swing. A swing's mean can depend on the time steps. Bare foreign adatoms that are under 1e-20 a site name no solid, unless the face also holds islands of them, or bare carbon chains.", "crowding": "A fragment's binding weakens as in DFT's layers of it, or of one with the same two or more atoms other than H, and steeply beyond the densest, which a small cell can make too sharp for a large ligand. Any other, and NH3, is raised by the layer's spreading pressure times its van der Waals footprint, and if it's volatile by at most its binding. Any attraction in DFT's layers is left out, unless single atoms gather into islands. A gas with a calculated vapour pressure counts as volatile above 1e-4 Pa, a sharp switch that can itself start or stop the growth. Only this cycle's own layers lend their curves, so another cycle on this face may crowd the same fragment differently. A molecule that may lie on top of the layer takes almost no room, so one that evaporates slowly can pile up past a layer. A metal complex's saddle is raised as its reactants are, and any other by the mean of its two sides. There are no hydrogen bonds between unlike species, so NH3 and H2O are hindered too much. In 5678 of our rev-vdW-DF2 calculations of a fragment or a saddle in a layer of another, made after this rule was chosen, the mean rise was 0.52 eV, and 0.80 eV by this rule, whose mean error was 0.50 eV (77% of the rises' mean size). 40% of those layers were of O, CO, Cl or F, and 75% on pure metals. A full layer can jam, since a step's products need their whole size in it, which can give a false lack of growth. Growth can be very sensitive to those sizes: making one residue 7% smaller cut one cycle's a hundredfold, and giving fragments that differ only in H their own sizes, in place of one, moved some onsets by over 200 K, in several functionals alike. The model also assumes that H crowds only H, that bare metal atoms crowd only each other, that a co-reactant's own O, N, halogen, Si, B, Al or Zn species crowd only each other (but for O beside a halide or oxide precursor), and that all the rest crowd each other. In DFT's layers those groups do crowd each other. The assumption stands in for a real layer's defects and for reactions on top of it, so the groups' amounts can add up to more than a real face holds. One further run has a single group."}, "checks_against_measurements": ["This model missed our pass mark against published processes (70% of each outcome right, and temperatures within 50 K, better than guessing their median and 75% in order). So did an earlier version, whose cases guided its changes. It ran at its own doses, on flat faces, and is fitted to no case, but wasn't built blind to any. Growth counted, self-limited or not, at any temperature that the paper tried, unless one foreign solid stayed favoured. The figures are rev-vdW-DF2's. Its new cases are too few for a pass. Of 6 processes that grew the metal, it grew it in 3, but all of those are just old cases with one more dose. In 6 that grew an oxide or a nitride, it grew no metal, but nothing else either. For 7 precursors, its temperatures of decomposition were a mean 219 K from the published ones (42% of the absolute temperature; +162 K with its sign), or 120 K (23%; +40 K) if their carbon can become graphite, against 85 K for guessing their median. Many of the published ones are only upper bounds, and one is disputed. On the old cases, which are no test of the changes, it grew the metal in 19 of the 24 that did (RPBE in 4, and rev-vdW-DF2 in 2 if every adsorbate crowds every other), and wrongly in 3 of the 11 that didn't. It was off by 78 K (16%; +58 K) in 18 lowest reported temperatures of growth, against 47 K for guessing, and by 267 K (50%; +255 K) in 8 of decomposition, or 126 K (24%; +37 K) with graphite, against 86 K. Temperatures outside 50 to 650 °C count as those ends, and without graphite 9 of the 15 precursors didn't decompose below 650 °C. Most of the processes that grew the metal burn the ligands of Ru, Rh or Ir, and none confirms the model's growth from a chloride, or of a silicide or an aluminide.", "Against the tabulated enthalpies of 26 whole reactions of 12 precursors (halides, carbonyls and RuO₄), for each molecule of precursor, the mean absolute error was 1.57 eV (47% of the mean size) in rev-vdW-DF2, 1.59 (47%) in r²SCAN+rVV10, 1.94 (57%) in optB88-vdW and 1.76 (52%) in RPBE. Every one was too far uphill in every method, so the methods' spread doesn't show this error. VASP repeated three of them in all but RPBE, and was a further 0.05 to 0.36 eV uphill (2% to 13% of the error). In rev-vdW-DF2, 93 differences between them of over 0.3 eV (5.1 on average) were 15% off, and 95% had the right sign. So rev-vdW-DF2 missed our pass mark (0.5 eV and 15%). For 3 that burn two precursors' ligands, the mean absolute error was 5.53 eV (8.9% of the mean size) in rev-vdW-DF2, 4.46 (7.1%) in r²SCAN+rVV10, 5.67 (9.1%) in optB88-vdW and 4.88 (7.8%) in RPBE. So rev-vdW-DF2 missed our pass mark (the same).", "Against 15 barriers of small molecules on Ru, Rh, Ir and NiAl, derived from measurements (three are those of functionals that match molecular beams, one of them RPBE), the mean absolute error was 0.41 eV (46% of the mean size) in rev-vdW-DF2, 0.50 (55%) in r²SCAN+rVV10, 0.35 (39%) in optB88-vdW and 0.16 (18%) in RPBE. On average rev-vdW-DF2 put the 7 from the gas 0.56 eV (77%) too low, the 5 splittings on the surface 0.29 eV (31%) too low and the 3 recombinations 0.28 eV (22%) too high. In rev-vdW-DF2, 29 differences between them of over 0.2 eV (0.87 on average) were 58% off, and 86% had the right sign. So rev-vdW-DF2 missed our pass mark (0.2 eV and 25%, with differences under 50% off and 85% right in sign). RPBE met it. Trends between faces are barely tested. No measured case had a halogen, a precursor or a large ligand, or was on Mo or a silicide.", "Against 9 binding energies of H, O and small molecules on Ru, Rh and Ir, derived from measurements, the mean absolute error was 0.33 eV (29% of the mean size) in rev-vdW-DF2, 0.49 (43%) in r²SCAN+rVV10, 0.33 (29%) in optB88-vdW and 0.29 (25%) in RPBE. In rev-vdW-DF2, all of them were too strong. RPBE's error is mostly that of NH₃ and two alkanes, which it binds too weakly or not at all. In rev-vdW-DF2, 7 differences between them of over 0.2 eV (0.61 on average) were 25% off, and 100% had the right sign. So rev-vdW-DF2 missed our pass mark (0.2 eV and 25%, with differences under 50% off and 85% right in sign). Trends between faces are barely tested. No measured case had a halogen, a precursor or a large ligand, or was on Mo or a compound."], "this_network": {"fragments": 36, "steps": {"with a saddle": 44, "with no saddle on their lowest proposed path": 9, "with an estimated top": 5, "dropped, since a fragment of theirs falls apart by itself": 2}, "layers": 9}, "how_steps_are_given": "Each functional's list is the reaction energy and the barrier (electronic, in eV), and log10 of the rate constant per second at 200, 300 and 400 °C. All are for the bare face, and count from reactants that lie apart, so crowding changes them. A rate is the constant times each reactant's coverage, and a landing's is for one site at its dose's pressure. The bonds and the prefactor are rev-vdW-DF2's, and the prefactor goes with the electronic barrier at 300 °C. The lists of fastest steps rank only scissions, chosen transfers and desorption, and not additions or most other reverse steps, which may be faster.", "cycle": {"simulation": "rev-vdW-DF2's at 400 °C", "outcome": "no growth of Mo, with solid MoO2 favoured", "route": "A closed route for one unit of film, which doesn't run at any useful rate. It's pieced together from the commonest steps in any of that simulation's cycles, with a preference for taking up a co-reactant and for ordinary by-products.", "net": {"reaction": "MoOCl4(g) + 2 NH3(g) → Mo(s) + N2(g) + 4 HCl(g) + H2O(g)", "electronic energy, and free energy at 200, 300 and 400 °C with each gas at 1 bar, in eV": {"rev-vdW-DF2": [2.48, 0.13, -0.27, -0.67], "r²SCAN+rVV10": [2.68, 0.33, -0.07, -0.47], "optB88-vdW": [2.7, 0.35, -0.05, -0.45], "RPBE": [2.29, -0.06, -0.46, -0.86]}, "agreement": "The functionals agree on the sign at 300 °C, where they differ by up to 0.41 eV, or 193% of its mean size.", "by_other_methods": {"about": "Enthalpy at 298 K, partly from measurement. The gases and the solid's free atoms are in each method, in Gaussians, with rev-vdW-DF2's vibrations. The atoms condense by their elements' measured enthalpies of sublimation (CRC Handbook, 2000), and a compound forms from its elements in rev-vdW-DF2. It has no spin–orbit coupling, whose lowering of a heavy atom would put deposition further downhill. No rate or simulation uses it. Against the tabulated enthalpies of 12 reductions of gaseous halides and oxides by H₂, the mean absolute error was 0.46 eV (20% of the mean size) in ωB97M-V, 0.55 (23%) in ωB97M(2) and 0.35 (15%) in CCSD(T). So ωB97M-V missed our pass mark (0.5 eV and 15%). On the 26 reactions by which the slabs' methods were checked, the mean absolute error was 0.72 eV (21% of the mean size) in ωB97M-V, 0.85 (25%) in ωB97M(2) and 0.32 (9.4%) in CCSD(T). On the 3 that burn ligands, the mean absolute error was 1.68 eV (2.7% of the mean size) in ωB97M-V, 1.68 (2.7%) in ωB97M(2) and 0.32 (2.1%) in CCSD(T) (on the 1 that gave a value). No scored case had Rh or Ir.", "enthalpy_at_25_°C_eV": {"CCSD(T)": 0.08, "ωB97M-V": -0.1, "ωB97M(2)": 0.61}}}, "doses": [{"dose": "MoOCl4", "sum": "MoOCl4(g) + 4 H* → Mo(s) + 4 HCl(g) + O*", "steps": [{"step": "MoOCl4(g) → MoOCl4*", "rev-vdW-DF2": [-6.87, 0.0, 3.7, 3.7, 3.6], "r²SCAN+rVV10": [-7.59, 0.0, 3.7, 3.7, 3.6], "optB88-vdW": [-6.79, 0.0, 3.7, 3.7, 3.6], "RPBE": [-4.65, 0.0, 3.7, 3.7, 3.6]}, {"step": "MoOCl4* → MoOCl3* + Cl*, with no saddle by assumption", "note": "Many starts of MoOCl4* fell apart as they relaxed on the learned potential PET-MAD, so the simulation lets it split and rejoin with no saddle, beside any path that has one. DFT didn't test that.", "reaction_energy_eV": {"rev-vdW-DF2": -1.63, "r²SCAN+rVV10": -1.78, "optB88-vdW": -1.64, "RPBE": -1.75}}, {"step": "MoOCl3* → MoOCl* + 2 Cl*, with no saddle by assumption", "note": "Many starts of MoOCl3* fell apart as they relaxed on the learned potential PET-MAD, so the simulation lets it split and rejoin with no saddle, beside any path that has one. DFT didn't test that.", "reaction_energy_eV": {"rev-vdW-DF2": -1.45, "r²SCAN+rVV10": -1.51, "optB88-vdW": -1.47, "RPBE": -1.83}}, {"step": "MoOCl* → MoO* + Cl*", "rev-vdW-DF2": [-0.42, 0.11, 11.3, 11.5, 11.7], "r²SCAN+rVV10": [-0.52, 0.06, 11.9, 12.0, 12.0], "optB88-vdW": [-0.42, 0.13, 11.1, 11.4, 11.5], "RPBE": [-0.53, 0.13, 11.1, 11.3, 11.5], "bonds_at_the_saddle": "Mo–Cl 2.94 Å", "log10_prefactor": 12.5}, {"step": "MoO* → Mo(s) + O*, as at a kink, with no saddle by assumption", "reaction_energy_eV": {"rev-vdW-DF2": -0.34, "r²SCAN+rVV10": -0.37, "optB88-vdW": -0.3, "RPBE": -0.28}}, {"step": "HCl* → HCl(g)", "times": "4", "rev-vdW-DF2": [0.41, 0.41, 10.5, 11.2, 11.6], "r²SCAN+rVV10": [0.52, 0.52, 9.4, 10.2, 10.8], "optB88-vdW": [0.41, 0.41, 10.5, 11.2, 11.6], "RPBE": [-0.03, 0.0, 13.0, 13.1, 13.1], "log10_prefactor": 14.8}, {"step": "Cl* + OH* → HCl* + O*", "times": "4", "note": "Its lowest proposed path had no saddle. Any further barrier is the height of a pose on that path over the lowest one.", "rev-vdW-DF2": [1.99, 1.99, -6.7, -3.0, -0.5], "r²SCAN+rVV10": [2.15, 2.15, -8.3, -4.4, -1.6], "optB88-vdW": [2.03, 2.03, -7.1, -3.4, -0.8], "RPBE": [2.13, 2.13, -8.1, -4.2, -1.4], "log10_prefactor": 14.5}, {"step": "NH* + O* → OH* + N*", "times": "4", "rev-vdW-DF2": [0.52, 0.89, 4.6, 6.1, 7.1], "r²SCAN+rVV10": [0.54, 1.0, 3.4, 5.0, 6.2], "optB88-vdW": [0.51, 0.91, 4.4, 5.9, 6.9], "RPBE": [0.38, 0.94, 4.1, 5.6, 6.7], "bonds_at_the_saddle": "N–H 1.37 Å, H–O 1.20 Å", "log10_prefactor": 13.8}, {"step": "H* + N* → NH*", "times": "4", "rev-vdW-DF2": [0.26, 1.23, 0.4, 2.6, 4.2], "r²SCAN+rVV10": [0.31, 1.36, -1.1, 1.4, 3.2], "optB88-vdW": [0.27, 1.3, -0.4, 2.0, 3.7], "RPBE": [0.29, 1.32, -0.6, 1.8, 3.5], "bonds_at_the_saddle": "N–H 1.43 Å", "log10_prefactor": 13.4}]}, {"dose": "NH3", "sum": "2 NH3(g) + O* → N2(g) + H2O(g) + 4 H*", "steps": [{"step": "NH3(g) → NH3*", "times": "2", "rev-vdW-DF2": [-1.19, 0.0, 5.3, 5.2, 5.2], "r²SCAN+rVV10": [-1.3, 0.0, 5.3, 5.2, 5.2], "optB88-vdW": [-1.19, 0.0, 5.3, 5.2, 5.2], "RPBE": [-0.76, 0.0, 5.3, 5.2, 5.2]}, {"step": "NH3* → NH2* + H*", "times": "2", "rev-vdW-DF2": [-1.3, 0.65, 6.8, 7.7, 8.4], "r²SCAN+rVV10": [-1.47, 0.62, 7.0, 7.9, 8.5], "optB88-vdW": [-1.31, 0.68, 6.4, 7.4, 8.1], "RPBE": [-1.24, 0.74, 5.8, 6.9, 7.6], "bonds_at_the_saddle": "N–H 1.37 Å", "log10_prefactor": 13.4}, {"step": "NH2* → NH* + H*", "times": "2", "rev-vdW-DF2": [-0.4, 1.03, 3.7, 5.3, 6.4], "r²SCAN+rVV10": [-0.48, 1.09, 3.0, 4.7, 5.9], "optB88-vdW": [-0.38, 1.11, 2.7, 4.5, 5.8], "RPBE": [-0.27, 1.25, 1.3, 3.4, 4.8], "bonds_at_the_saddle": "N–H 1.34 Å", "log10_prefactor": 14.3}, {"step": "NH* + O* → OH* + N*", "times": "2", "values": "as above"}, {"step": "2 OH* → H2O* + O*", "note": "Its lowest proposed path had no saddle. Any further barrier is the height of a pose on that path over the lowest one.", "rev-vdW-DF2": [0.94, 0.94, 3.2, 4.7, 5.8], "r²SCAN+rVV10": [1.05, 1.05, 2.0, 3.7, 4.9], "optB88-vdW": [0.99, 0.99, 2.7, 4.3, 5.4], "RPBE": [1.0, 1.23, -0.4, 1.7, 3.2], "log10_prefactor": 13.0}, {"step": "H2O* → H2O(g)", "rev-vdW-DF2": [0.85, 0.85, 6.8, 8.2, 9.1], "r²SCAN+rVV10": [0.98, 0.98, 5.4, 7.1, 8.2], "optB88-vdW": [0.85, 0.85, 6.8, 8.2, 9.2], "RPBE": [0.47, 0.47, 10.8, 11.5, 12.0], "log10_prefactor": 15.7}, {"step": "2 N* → N2*", "rev-vdW-DF2": [1.49, 1.7, -5.1, -2.0, 0.3], "r²SCAN+rVV10": [1.68, 1.91, -7.3, -3.8, -1.3], "optB88-vdW": [1.53, 1.74, -5.5, -2.3, 0.0], "RPBE": [1.61, 1.84, -6.6, -3.2, -0.8], "bonds_at_the_saddle": "N–N 1.72 Å", "log10_prefactor": 13.0}, {"step": "N2* → N2(g)", "rev-vdW-DF2": [1.91, 1.91, -3.3, 0.2, 2.6], "r²SCAN+rVV10": [2.03, 2.03, -4.6, -0.9, 1.7], "optB88-vdW": [1.79, 1.79, -2.1, 1.2, 3.5], "RPBE": [0.99, 0.99, 6.4, 8.2, 9.5], "log10_prefactor": 17.0}]}]}, "competing_reactions": {"fastest_steps_of_each_reactant_and_ligand": {"MoOCl4*": [{"step": "MoOCl4* → MoOCl3* + Cl*", "note": "In DFT further bonds parted beyond its top.", "rev-vdW-DF2": [-1.63, 0.08, 12.0, 12.1, 12.2], "r²SCAN+rVV10": [-1.78, 0.06, 12.2, 12.3, 12.4], "optB88-vdW": [-1.64, 0.08, 12.0, 12.1, 12.2], "RPBE": [-1.75, 0.05, 12.2, 12.3, 12.4], "bonds_at_the_saddle": "Mo–Cl 2.98 Å", "log10_prefactor": 12.8}, {"step": "MoOCl4* → MoCl4* + O*", "note": "Its top isn't a converged saddle, but is held where a learned potential's was. In DFT further bonds parted beyond its top.", "rev-vdW-DF2": [-0.59, 0.28, 9.6, 10.1, 10.5], "r²SCAN+rVV10": [-0.71, 0.32, 9.2, 9.8, 10.2], "optB88-vdW": [-0.64, 0.26, 9.8, 10.2, 10.6], "RPBE": [-0.64, 0.18, 10.7, 11.0, 11.2], "log10_prefactor": 12.6}, {"step": "MoOCl4* → MoOCl4(g)", "rev-vdW-DF2": [6.87, 6.87, -54.7, -42.1, -33.3], "r²SCAN+rVV10": [7.59, 7.59, -62.4, -48.5, -38.7], "optB88-vdW": [6.79, 6.79, -53.9, -41.4, -32.7], "RPBE": [4.65, 4.65, -31.1, -22.6, -16.7], "log10_prefactor": 18.3}], "NH3*": [{"step": "NH3* + N* → NH2* + NH*", "rev-vdW-DF2": [-1.04, 0.44, 8.8, 9.3, 9.7], "r²SCAN+rVV10": [-1.16, 0.51, 8.0, 8.6, 9.1], "optB88-vdW": [-1.04, 0.46, 8.6, 9.1, 9.6], "RPBE": [-0.95, 0.64, 6.7, 7.6, 8.2], "bonds_at_the_saddle": "N–H 1.26 Å, N–H 1.36 Å", "log10_prefactor": 13.2}, {"step": "NH3* → NH2* + H*", "values": "as above"}, {"step": "NH3* + O* → NH2* + OH*", "rev-vdW-DF2": [-0.52, 0.64, 6.6, 7.5, 8.2], "r²SCAN+rVV10": [-0.62, 0.62, 6.8, 7.7, 8.4], "optB88-vdW": [-0.53, 0.67, 6.3, 7.3, 8.0], "RPBE": [-0.58, 0.61, 7.0, 7.8, 8.5], "bonds_at_the_saddle": "N–H 1.37 Å, H–O 1.25 Å", "log10_prefactor": 13.2}, {"step": "NH3* → NH3(g)", "rev-vdW-DF2": [1.19, 1.19, 3.4, 5.4, 6.7], "r²SCAN+rVV10": [1.3, 1.3, 2.2, 4.4, 5.9], "optB88-vdW": [1.19, 1.19, 3.4, 5.3, 6.7], "RPBE": [0.76, 0.76, 7.9, 9.1, 9.9], "log10_prefactor": 15.8}]}, "the_precursor_alone": {"about": "One dose and purge of the precursor on the clean face at 400 °C, in rev-vdW-DF2's simulation.", "gases_given_off_less_taken_up_per_nm2": {"MoOCl4(g)": -270, "MoOCl3(g)": 250, "Cl2(g)": 130, "MoCl4(g)": 17, "MoO2Cl2(g)": 0.084}, "left_on_each_nm2": {"O*": 19}, "doubt": "For its gases to leave at 400 °C, the model's crowding has to weaken their binding: MoOCl3's by at least 3.7 eV, Cl2's by at least 4.3 eV and MoCl4's by at least 3.4 eV. On a real face they may stay, or react in another way.", "one_of_its_routes": "MoOCl4(g) → MoOCl3(g) + 1/2 Cl2(g)", "steps": [{"step": "MoOCl4(g) → MoOCl4*", "values": "as above"}, {"step": "MoOCl4* → MoOCl3* + Cl*, with no saddle by assumption", "values": "as above"}, {"step": "MoOCl3* → MoOCl3(g)", "rev-vdW-DF2": [6.45, 6.45, -48.6, -36.8, -28.6], "r²SCAN+rVV10": [6.96, 6.96, -54.1, -41.3, -32.4], "optB88-vdW": [6.35, 6.35, -47.6, -36.0, -27.8], "RPBE": [4.37, 4.37, -26.4, -18.5, -13.0], "log10_prefactor": 19.9}, {"step": "2 Cl* → Cl2(g)", "times": "1/2", "note": "No minimum was found for Cl2*, whose pieces stand for it.", "rev-vdW-DF2": [6.57, 6.57, -53.7, -41.7, -33.2], "r²SCAN+rVV10": [7.18, 7.18, -60.2, -47.0, -37.8], "optB88-vdW": [6.62, 6.62, -54.3, -42.1, -33.6], "RPBE": [5.96, 5.96, -47.2, -36.3, -28.6], "log10_prefactor": 16.1}]}, "by_thermodynamics": {"about": "Each reactant's most favourable overall reaction by itself or with the film, whatever its rate, among the calculated solids and this network's gases, by rev-vdW-DF2's free energy at 300 °C.", "MoOCl4": {"reaction": "3/2 Mo(s) + MoOCl4(g) → 2 MoCl2(s) + 1/2 MoO2(s)", "electronic energy, and free energy at 200, 300 and 400 °C with each gas at 1 bar, in eV": {"rev-vdW-DF2": [-2.94, -1.76, -1.53, -1.3], "r²SCAN+rVV10": [-3.42, -2.24, -2.01, -1.78], "optB88-vdW": [-3.24, -2.06, -1.83, -1.6], "RPBE": [-1.34, -0.16, 0.08, 0.31]}, "agreement": "The functionals disagree on the sign at 300 °C, where they differ by up to 2.09 eV, or 153% of its mean size."}, "NH3": {"reaction": "2 Mo(s) + NH3(g) → Mo2N(s) + 3/2 H2(g)", "electronic energy, and free energy at 200, 300 and 400 °C with each gas at 1 bar, in eV": {"rev-vdW-DF2": [-0.29, -0.78, -0.82, -0.86], "r²SCAN+rVV10": [-0.12, -0.61, -0.64, -0.69], "optB88-vdW": [-0.35, -0.84, -0.88, -0.92], "RPBE": [0.37, -0.12, -0.16, -0.2]}, "agreement": "The functionals agree on the sign at 300 °C, where they differ by up to 0.72 eV, or 115% of its mean size."}}, "decomposition_in_the_gas": {"method": "Single points in Gaussian bases in our DFT code, on PBE0-D3(BJ) structures, for the single steps that a search with the learned potential OrbMol-v2 found likeliest. Saddles have transition-state theory's rates, and bonds that break without one a ceiling, from rejoining at every collision. The rates are for 10 Pa of the vapour in 100 Pa of N2, and are forward ones alone, so less is lost where the products rejoin. Surfaces, chains and routes of several steps aren't counted, and can be far faster. Against 5 measured rates of silanes' and aluminium alkyls' eliminations at high pressure, the rates were off by a mean factor of 18.1 in ωB97M-V, 19.8 in PBE0-D3(BJ) and 86.0 in r²SCAN-D4. As free-energy barriers, in ωB97M-V, 8 differences between them of over 0.2 eV (0.68 on average) were 29% off, and 100% had the right sign. So ωB97M-V missed our pass mark (tenfold, with differences under 50% off and 85% right in sign). No transition metal's rate was checked, nor the slowing at low pressure. These rates aren't in the simulation.", "MoOCl4": {"fastest_at_400_°C": "MoOCl4 → MoOCl3 + Cl", "log10 of a ceiling on the calculated channels' forward rate per second at 200, 300 and 400 °C": {"ωB97M-V": [-3.8, -0.9, 1.0], "PBE0-D3(BJ)": [-5.6, -2.3, -0.1], "r²SCAN-D4": [-8.2, -4.3, -1.8], "ωB97M(2)": [-5.7, -2.4, -0.2], "CCSD(T)": [-4.7, -1.6, 0.4]}}, "NH3": {"fastest_at_400_°C": "NH3 → NH2 + H", "log10 of a ceiling on the calculated channels' forward rate per second at 200, 300 and 400 °C": {"ωB97M-V": [-38.2, -29.6, -23.6], "PBE0-D3(BJ)": [-36.8, -28.6, -22.7], "r²SCAN-D4": [-36.3, -28.1, -22.3], "ωB97M(2)": [-38.4, -29.8, -23.8], "CCSD(T)": [-37.9, -29.4, -23.5]}}}}, "simulated_growth": {"about": "Simulated every 25 °C. Growth is the metal's atoms a nm² in the last cycle, and counts from 0.15. It's unlimited, as in chemical vapour deposition, if it's over 30 or if a dose of the precursor by itself still deposits over a quarter as much after 200 to 1,900 s of it, on the shared steps, which lack any traps or routes that this cycle's add. That deposit may then still be changing, by tenfold or more. What one reactant deposits otherwise is named at about that share, and etching is a net loss of the metal. Such rates assume an endless supply of gas. Self-limited growth needn't be saturated, since the cycle may clear the residues that stop a reactant by itself. A window is where growth is self-limited, the metal's share of the deposit is within 9 at.% of the film's, the precursor doesn't go on depositing with its residues, and no foreign solid is named. One is named only if it's favoured at the end of every dose (in unlimited growth, of the precursor's), among the elements and the incomplete set of compounds, nearly all binary, that were calculated. The face also has to hold over one atom a nm² of each of its foreign elements, even if only in whole ligands, so a solid may be favoured within a window too. Of several, the one that gains most for each of its atoms is named, though another may be more stable. All four functionals put every checked deposition from a halide, a carbonyl or RuO4 too far uphill, by about half of its enthalpy's mean size, so a lack of growth, or etching, may be false even where they agree.", "doubt": "In the model all sites are alike, and each fragment and top has the best place that was found, so on this face every site can act as the step's edge, and the terraces have no paths of their own. Up to 400 °C the film is etched as MoOCl3 in only some functionals (225 to 400 °C in RPBE), so that may be their error. Up to 400 °C the film is etched as MoO2Cl2 in only some functionals (200 °C in RPBE), so that may be their error. Near or below the simulated amounts of N* and O*, DFT's layers rebuild the face or react, so their saturation is unsure, and a real face may go on reacting.", "rev-vdW-DF2": {"outcomes": {"50 to 100 °C": "no growth of Mo, with solid MoCl2 favoured", "125 to 625 °C": "no growth of Mo, with solid MoO2 favoured", "650 °C": "etching"}, "°C": [100, 150, 200, 250, 300, 350, 400], "Mo in a cycle": [0, 0, 0, 0, 0, 0, 0], "Mo from the precursor alone": [0, 0, 0, 0, 0, 0, 0], "at_400_°C_where_the_cycles_give_no_growth": {"left_on_each_nm2": {"O*": 22, "N*": 7.5}}}, "r²SCAN+rVV10": {"outcomes": {"50 to 650 °C": "no growth of Mo, with solid MoO2 favoured"}, "°C": [100, 150, 200, 250, 300, 350, 400], "Mo in a cycle": [0, 0, 0, 0, 0, 0, 0], "Mo from the precursor alone": [0, 0, 0, 0, 0, 0, 0], "at_400_°C_where_the_cycles_give_no_growth": {"left_on_each_nm2": {"O*": 22, "N*": 7.7}}}, "optB88-vdW": {"outcomes": {"50 to 75 °C": "no growth of Mo, with solid MoCl2 favoured", "100 to 550 °C": "no growth of Mo, with solid MoO2 favoured", "575 to 650 °C": "etching"}, "°C": [100, 150, 200, 250, 300, 350, 400], "Mo in a cycle": [0, 0, 0, 0, 0, 0, 0], "Mo from the precursor alone": [0, 0, 0, 0, 0, 0, 0], "at_400_°C_where_the_cycles_give_no_growth": {"left_on_each_nm2": {"O*": 22, "N*": 7.4}}}, "RPBE": {"outcomes": {"50 to 125 °C": "no growth of Mo, with solid MoCl2 favoured", "150 to 175 °C": "no growth of Mo, with solid Mo4O11 favoured", "200 to 650 °C": "etching"}, "°C": [100, 150, 200, 250, 300, 350, 400], "Mo in a cycle": [0, 0, -1.4, -2.5, -3.9, -33000, -32000], "Mo from the precursor alone": [0, 0, 0, 0, 0, -33000, -32000], "at_175_°C_where_the_cycles_give_no_growth": {"left_on_each_nm2": {"O*": 16, "N*": 8.0, "H*": 0.11}}}, "rev-vdW-DF2, if every adsorbate crowds every other": {"50 to 100 °C": "no growth of Mo, with solid MoCl2 favoured", "125 to 625 °C": "no growth of Mo, with solid MoO2 favoured", "650 °C": "etching"}, "rev-vdW-DF2, if a metal atom can join or leave the film with one halogen, as at a kink": {"50 to 100 °C": "no growth of Mo, with solid MoCl2 favoured", "125 to 575 °C": "no growth of Mo, with solid MoO2 favoured", "600 to 650 °C": "etching"}}, "one_simulated_cycle": {"about": "Cycle 100 of rev-vdW-DF2's simulation at 400 °C, on each nm². Only the largest amounts are given.", "doses": [{"dose": "MoOCl4", "gases_given_off_less_taken_up": {"N2(g)": 0.092}, "left_after_its_purge": {"O*": 22, "N*": 7.3}}, {"dose": "NH3", "gases_given_off_less_taken_up": {"H2(g)": 740, "NH3(g)": -500, "N2(g)": 250}, "left_after_its_purge": {"O*": 22, "N*": 7.5}}]}, "simulated_window_up_to_400_°C": {"rev-vdW-DF2": "none", "r²SCAN+rVV10": "none", "optB88-vdW": "none", "RPBE": "none", "agreement": "No functional has one.", "rev-vdW-DF2, if every adsorbate crowds every other": "none", "rev-vdW-DF2, if a metal atom can join or leave the film with one halogen, as at a kink": "none"}}